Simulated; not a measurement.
{"formula": "LaFe4Sb12", "space_group": "Im-3", "property": "the elastic constants, and the bulk, shear and Young's moduli, in a hybrid", "method": {"name": "small strains in a hybrid, starting from the crystal as relaxed in r²SCANh", "program": "dft", "run_in": "r²SCANh", "by_quantity": ["elastic constant C₁₁, elastic constant C₁₂, elastic constant C₁₃, elastic constant C₃₃, elastic constant C₄₄, elastic constant C₆₆, isotropic Poisson's ratio, isotropic shear modulus, isotropic Young's modulus: r²SCANh; perhaps far from converged in the k-mesh"], "in_general": "The crystal is strained slightly along each independent direction, in the hybrid that relaxed it and its own magnetic order. Each cell's atoms are relaxed on a coarse k-mesh, and r²SCAN's change of stress on a fine one corrects for that, except in a magnetic or correlated insulator, or where a strain nearly closes r²SCAN's gap. The moduli are Hill's means at 0 K. The DFT code relaxes the crystal and each strained cell's atoms, and gives the stresses. Our own scripts combine them and fit the constants.", "caveats": ["A hybrid's shear constants of a metal may be far from converged on this k-mesh, and any instability may be the mesh's. In one test in PBE0, C₁₁ − C₁₂ ran from −29 to +86 GPa over five meshes.", "Those differ slightly, which adds to the error of any difference between the runs, and can by itself fail a check."]}, "caution": "Some of these results are doubtful; see the notes after them.", "structure": {"cell": {"a": 9.229}, "sites": [["La", "2a", 0, 0, 0], ["Fe", "8c", 0.25, 0.25, 0.25], ["Sb", "24g", 0, 0.1591, 0.3376]], "relaxed_in": "r²SCANh", "starting_structure": "a calculated one from the Materials Project"}, "values": {"bulk_modulus_in_GPa": 64, "shear_modulus_in_GPa": 54, "Young's_modulus_in_GPa": 127}, "notes_on_the_results": {"notes": ["The DFT code strained the relaxed crystal in r²SCANh. Its largest moment is 1.97 μB. Its stresses are corrected for a coarse k-mesh by runs of r²SCAN. r²SCAN has next to no gap there, so that correction is rough. With unscreened exchange a metal's shear constants may be further off. In our tests of HSE06 on six metals, a third fewer k-points along each axis of the coarse mesh moved the bulk modulus by up to 1% and the shear modulus by up to 17%. None of the six had moments, and a magnet's moduli may move more. HSE06 is poor for d metals. In a magnetic alloy or element, r²SCANh has several states of the d orbitals, and one of lower symmetry may lie below this one. In our tests in HSE06 one did in four of eight such metals, by 0.04 to 0.21 eV per atom.", "Elastic constants in GPa (atoms relaxed under strains of about 2%): C₁₁ = 156, C₁₂ = 18.8, C₄₄ = 46.6.", "A polycrystal, by Hill's mean: bulk modulus 64.5 GPa, shear modulus 54.4 GPa, Young's modulus 127 GPa, Poisson's ratio 0.17.", "Held at the hybrid's lattice and not its own, and with its atoms relaxed, r²SCAN gives a bulk modulus of 64.3 GPa and a shear modulus of 59.4 GPa."], "on_the_method": {"caveats": ["The DFT code strained the relaxed crystal in r²SCANh. Its largest moment is 1.97 μB. Its stresses are corrected for a coarse k-mesh by runs of r²SCAN.", "r²SCAN has next to no gap there, so that correction is rough. With unscreened exchange a metal's shear constants may be further off. In our tests of HSE06 on six metals, a third fewer k-points along each axis of the coarse mesh moved the bulk modulus by up to 1% and the shear modulus by up to 17%.", "None of the six had moments, and a magnet's moduli may move more. HSE06 is poor for d metals. In a magnetic alloy or element, r²SCANh has several states of the d orbitals, and one of lower symmetry may lie below this one. In our tests in HSE06 one did in four of eight such metals, by 0.04 to 0.21 eV per atom.", "Its ground state is ferrimagnetic by opposed spins, unequal in size or number, on sites that are all alike in the starting structure."]}}, "run_times": {"this_calculation": ["r²SCAN relaxation in a fixed cell for the elastic constants, 3 runs (34 atoms, 5×5×5 k-mesh, spin-polarised): from 4.4 min (5 steps) to 60 min (8 steps) on 16 vCPUs, summing to 84 min.", "r²SCAN relaxation in a fixed cell for the elastic constants, with its SCF unconverged, 2 runs (34 atoms, 5×5×5 k-mesh, spin-polarised, 2 steps): 32 to 44 min each on 16 vCPUs (AMD EPYC).", "r²SCANh relaxation in a fixed cell for the elastic constants, 3 runs (34 atoms, 2×2×2 k-mesh, spin-polarised): from 18 min (3 steps) to 58 min (5 steps) on 32 vCPUs (AMD EPYC), summing to 2.2 h.", "r²SCAN single point for the elastic constants, 3 runs (34 atoms, 2×2×2 k-mesh, spin-polarised): 2.4 to 3.5 min each on 4 vCPUs (Intel Xeon), summing to 8.9 min.", "r²SCAN single point for the elastic constants, 3 runs (34 atoms, 5×5×5 k-mesh, spin-polarised): 60 s to 4.4 min each on 16 vCPUs, summing to 7.7 min.", "Together these used 115 vCPU-hours."]}}